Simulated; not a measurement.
{"title": "On α-AlF₃(01-12) at its fivefold site, HCOOH hands one HCOO to one Al atom, and leaves with one of the surface's halogen atoms", "sort": "barrier of a ligand exchange", "process": "A model of a step in thermal atomic layer etching. Materials and reagents are varied systematically, so this pair needn't be a known or workable etch.", "equation": "F* + HCOOH → HCOO* + HF", "notation": "A star marks what is bound to the surface. Each gas is the one written molecule, though some would condense or form dimers, as those of Al and Ga do strongly.", "surface": "α-AlF₃(01-12) at its fivefold site. The reacting atom is one of the top Al atoms, chosen for its low coordination. It starts with 5 F as neighbours, of which no F is terminal. Only paths that hand the ligand to that atom were searched.", "series": [{"series": "On fluorides and fluorinated surfaces, HCOOH hands one HCOO to a metal atom, and leaves with one of the surface's halogen atoms", "what_changes": "the surface", "here": "α-AlF₃(01-12) at its fivefold site"}, {"series": "On surfaces of AlF₃, HCOOH hands one HCOO to a metal atom, and leaves with one of the surface's halogen atoms", "what_changes": "the face or the site", "here": "α-AlF₃(01-12) at its fivefold site"}, {"series": "On the fivefold site of the (01-12) face of a trifluoride of corner-sharing octahedra, HCOOH hands one HCOO to a metal atom, and leaves with one of the surface's halogen atoms", "what_changes": "the compound", "here": "AlF₃"}, {"series": "On α-AlF₃(01-12) at its fivefold site, HL hands one L to one Al atom, and leaves with one of the surface's halogen atoms", "what_changes": "the ligand L", "here": "HCOO"}], "method": {"slab": "The slab was cut from the crystal, at r²SCAN+rVV10's lattice, as a stoichiometric and nonpolar one whose ending the learned potential PET-MAD chose. Both its sides were relaxed in r²SCAN+rVV10 before its lowest atoms were held. For this record DFT relaxed all but the 56 held atoms of the slab's 192 (Al₄₈F₁₄₄), in a periodic cell of 13.87 by 13.87 Å at 88° (1.92 nm²) that is 25 Å high.", "dft": "Plane-wave PAW DFT, with a cutoff of 570 eV (around which the plane waves fade out), the Γ point alone, Gaussian smearing of 0.02 eV and a dipole correction. Each gas is one molecule in a box, at the same cutoff. Structures were converged on r²SCAN+rVV10's own forces, to 0.03 eV/Å unless a doubt says otherwise, by our optimiser, in which a learned potential only chooses the next point. Each energy is then a single point with a search for lower electronic states, magnetic ones included. The values in HSE06-D3(BJ), rev-vdW-DF2, RPBE and ωB97M-V are such single points on r²SCAN+rVV10's structures, and not those methods' own minima or saddles. RPBE has no dispersion term, so can put a state that dispersion binds, as it does a large adsorbed molecule, far too high.", "search": "Paths were searched with the potential PET-MAD (PET-MAD-S 1.6, learned from r²SCAN without spin), with D3(BJ) added. From 32 choices of reacting atoms it relaxed 160 poses with the bonds half made, tried to climb from 32 of them to saddles, and drove the bonds from 20 other starts, and found 6 paths, repeats included. The choices were of these sorts: H goes to a terminal F that isn't bonded to that Al atom; H goes to a bridging F of the same Al atom; H goes to a bridging F that isn't bonded to that Al atom. 2 of the lowest paths were then tried in DFT. The record gives one that runs downhill from the gas if there is one, and otherwise the lowest, preferring those without side reactions. Each saddle has a negative curvature in DFT, and was followed down on both sides. A lower path, or another reaction altogether, may exist. Any barrier between the gas and the path's start wasn't searched for in DFT. Where a path's products lie above its saddle, it was ranked mostly by their energy in the potential. The potential also searched for deeper bound states, from about 30 starts in which the ligand had already passed. By the potential, none was deep enough for its rise to the products to exceed the path's largest.", "zero_point_terms": "They are harmonic, from the vibrations of 13 atoms at and around the reacting bonds, with all the others held.", "warnings": "The optimiser's points go through the program's interface for dynamics, which can warn of a trajectory's energy whenever the search jumps to an unrelated structure. A real change of electronic state at a given structure shows against its single point, and is then listed as a doubt."}, "known_errors": ["This sort missed our check against the temperatures at which chlorosilanes begin to exchange Cl for F on fluoride powders, which tests only an order. Over 14 cases, the path's highest point over the free reagent in r²SCAN+rVV10 put 16 of 22 like pairs (73%) in the measured order, where the mark was 75% and chance gives 50%. No other reagent or sort of surface was tested. Si(CH₃)₄, which doesn't react, lay above SiCl₄ on 5 of the 5 fluorides that have both values, where the mark was 5 of 6. No single step's measured barrier was found.", "A search with twice the effort and another seed led DFT to a highest saddle or a product over 0.1 eV lower in 8 of 28 repeated cases (by up to 1.19 eV), and to another sort of outcome in 3. On bare oxides alone, it found a lower one in 4 of 7. A finer k-mesh changed 14 cases' energies by 0.003 eV on average (0.4% of their mean size), and by at most 0.01.", "Molecules and crystals passed our check of the changes between like cases, against measured or tabulated enthalpies, which include the vibrations that these energies lack. r²SCAN+rVV10's mean errors, with their shares of the enthalpies' mean size, were 0.17 eV (5%) for 19 sublimations of halides, 0.10 eV (9%) for 13 gaseous dimers and adducts, 0.31 eV (33%) for 9 gas reactions that each exchange two to four F for Cl (half of it from InF₃ alone) and 0.33 eV (35%) for 4 reactions that form gaseous acetylacetonates. In the first two groups its values mostly lie above the enthalpies. On r²SCAN+rVV10's structures the four shares were 4, 8, 50 and 52% in HSE06-D3(BJ); 11, 10, 39 and 46% in rev-vdW-DF2; 43, 42, 41 and 53% in RPBE; 4, 5, 35 and 24% in ωB97M-V.", "Energies are electronic ones, extrapolated to no smearing, with no zero-point, thermal or entropy terms and no spin–orbit coupling. They hold for this slab and coverage, and the slab's size wasn't varied for this case."], "doubts": ["Some of these results are doubtful; see the notes after them."], "reacting_bonds": {"site_and_mechanism": "H goes to a terminal F that isn't bonded to that Al atom", "bonds_to_form": ["O196–Al16", "H193–F178"], "bonds_to_break": ["H193–O194"]}, "outcome": "One saddle was found on the path.", "values": [{"quantity": "barrier", "definition": "The energy of the saddle less that of the path's start.", "eV": {"r²SCAN+rVV10": 1.74, "HSE06-D3(BJ)": 1.78, "rev-vdW-DF2": 1.66, "RPBE": 1.75, "ωB97M-V": 1.74}, "agreement": "The slab's 4 methods with dispersion span 0.12 eV, or 7% of r²SCAN+rVV10's value.", "zero_point_term_to_add_eV": {"r²SCAN+rVV10": -0.08}}, {"quantity": "saddle's energy from the gas", "definition": "The energy of the saddle less that of the reactants apart. It's negative where the saddle lies below the gas's level.", "eV": {"r²SCAN+rVV10": -0.44, "HSE06-D3(BJ)": -0.24, "rev-vdW-DF2": -0.23, "RPBE": 0.58, "ωB97M-V": -0.35}, "agreement": "The slab's 4 methods with dispersion agree on the sign, and span 0.21 eV, or 48% of r²SCAN+rVV10's value. RPBE, without dispersion, has the opposite sign to r²SCAN+rVV10.", "zero_point_term_to_add_eV": {"r²SCAN+rVV10": 0.0}}, {"quantity": "reverse barrier", "definition": "The energy of the saddle less that of the path's end.", "eV": {"r²SCAN+rVV10": 1.69, "HSE06-D3(BJ)": 1.63, "rev-vdW-DF2": 1.57, "RPBE": 1.41, "ωB97M-V": 1.69}, "agreement": "The slab's 4 methods with dispersion span 0.12 eV, or 7% of r²SCAN+rVV10's value.", "zero_point_term_to_add_eV": {"r²SCAN+rVV10": -0.05}}, {"quantity": "adsorption energy", "definition": "The energy of the path's start less that of the reactants apart. It's negative where the gas binds, before it reacts. Only places near the reacting sites were searched.", "eV": {"r²SCAN+rVV10": -2.17, "HSE06-D3(BJ)": -2.02, "rev-vdW-DF2": -1.89, "RPBE": -1.16, "ωB97M-V": -2.1}, "agreement": "The slab's 4 methods with dispersion agree on the sign, and span 0.28 eV, or 13% of r²SCAN+rVV10's value. RPBE, without dispersion, has the same sign as r²SCAN+rVV10.", "zero_point_term_to_add_eV": {"r²SCAN+rVV10": 0.08}}, {"quantity": "reaction energy", "definition": "The energy of the products apart less that of the reactants apart. It's negative where the step releases energy. The surface after was relaxed from this path's end, and may not be in its lowest form.", "eV": {"r²SCAN+rVV10": -1.12, "HSE06-D3(BJ)": -1.06, "rev-vdW-DF2": -0.97, "RPBE": -0.49, "ωB97M-V": -1.13}, "agreement": "The slab's 4 methods with dispersion agree on the sign, and span 0.16 eV, or 14% of r²SCAN+rVV10's value. RPBE, without dispersion, has the same sign as r²SCAN+rVV10.", "zero_point_term_to_add_eV": {"r²SCAN+rVV10": -0.03}}, {"quantity": "reaction energy before anything leaves", "definition": "The energy of the path's end less that of the reactants apart.", "eV": {"r²SCAN+rVV10": -2.13, "HSE06-D3(BJ)": -1.86, "rev-vdW-DF2": -1.8, "RPBE": -0.82, "ωB97M-V": -2.04}, "agreement": "The slab's 4 methods with dispersion agree on the sign, and span 0.33 eV, or 15% of r²SCAN+rVV10's value. RPBE, without dispersion, has the same sign as r²SCAN+rVV10.", "zero_point_term_to_add_eV": {"r²SCAN+rVV10": 0.05}}, {"quantity": "desorption energy of what leaves", "definition": "The energy of the products apart less that of the path's end. It includes the surface's relaxation afterwards, and no barrier to it was searched for.", "eV": {"r²SCAN+rVV10": 1.01, "HSE06-D3(BJ)": 0.81, "rev-vdW-DF2": 0.82, "RPBE": 0.34, "ωB97M-V": 0.91}, "agreement": "The slab's 4 methods with dispersion agree on the sign, and span 0.20 eV, or 20% of r²SCAN+rVV10's value. RPBE, without dispersion, has the same sign as r²SCAN+rVV10.", "zero_point_term_to_add_eV": {"r²SCAN+rVV10": -0.09}}], "rate_constants": {"about": "log₁₀ of rates in s⁻¹ over one saddle at one site, by harmonic transition-state theory. Each takes its method's energies, and r²SCAN+rVV10's quantum vibrations of the atoms that the zero-point terms cover, with those under 50 cm⁻¹ raised to that. The spread is that of the methods with dispersion. It isn't the whole error, since tunnelling, other paths, anharmonic motion and the other atoms' entropy are left out. None is given where a barrier is too low for the theory, or from a molecule that the method binds by under 3kT. They haven't been checked against measurements, and aren't rates of growth or etching.", "tables": [{"of": "From the path's start over the saddle. The molecule can desorb instead, so this doesn't rank gases by how readily they react.", "rates": [{"celsius": 150, "log10_per_second": {"r²SCAN+rVV10": -7.5, "HSE06-D3(BJ)": -8.0, "rev-vdW-DF2": -6.6, "RPBE": -7.6, "ωB97M-V": -7.5}, "spread_in_decades": 1.4}, {"celsius": 250, "log10_per_second": {"r²SCAN+rVV10": -3.7, "HSE06-D3(BJ)": -4.1, "rev-vdW-DF2": -3.0, "RPBE": -3.8, "ωB97M-V": -3.7}, "spread_in_decades": 1.1}, {"celsius": 350, "log10_per_second": {"r²SCAN+rVV10": -1.1, "HSE06-D3(BJ)": -1.4, "rev-vdW-DF2": -0.5, "RPBE": -1.1, "ωB97M-V": -1.1}, "spread_in_decades": 0.9}]}, {"of": "Backwards from the path's end over the saddle. The molecule can desorb instead, so this doesn't rank gases by how readily they react.", "rates": [{"celsius": 150, "log10_per_second": {"r²SCAN+rVV10": -6.5, "HSE06-D3(BJ)": -5.7, "rev-vdW-DF2": -5.0, "RPBE": -3.1, "ωB97M-V": -6.4}, "spread_in_decades": 1.5}, {"celsius": 250, "log10_per_second": {"r²SCAN+rVV10": -2.7, "HSE06-D3(BJ)": -2.0, "rev-vdW-DF2": -1.5, "RPBE": 0.1, "ωB97M-V": -2.6}, "spread_in_decades": 1.2}, {"celsius": 350, "log10_per_second": {"r²SCAN+rVV10": -0.1, "HSE06-D3(BJ)": 0.4, "rev-vdW-DF2": 0.9, "RPBE": 2.2, "ωB97M-V": 0.0}, "spread_in_decades": 1.0}]}]}, "states": {"about": "All of these are r²SCAN+rVV10's, unless a key names another method. An atom's number is its place in the cell, and a bonded neighbour is any atom within about 1.3 times the sum of the covalent radii, which at a saddle can be a mere contact. Energies count from the surface before the step, with any arriving gas far away. An imaginary wavenumber is from DFT's curvature along a direction that the optimiser's model gave, so its size is a lower limit. Stiff vibrations are the harmonic ones above 1300 cm⁻¹, of the atoms around the reacting bonds alone. A slab's gap and edges are those of the whole thin slab at its k-points, surface states and underside included, so they aren't the material's own. Where a molecule has no bound empty level, its LUMO is a state of its box. The dipole is the whole cell's, and is positive where its positive end is on top. A bond is called parted once it's over a fifth longer than at first, so its atoms can still be bonded neighbours.", "in_order": [{"state": "the surface before the step", "is": "a minimum", "bonded_neighbours_Å": {"Al16": "F102 1.73, F103 1.75, F101 1.76, F100 1.76, F104 1.76", "F178": "Al18 1.66"}, "bader_charges_e": {"Al16": 2.66, "F178": -0.87}, "gap_eV": {"r²SCAN+rVV10": 6.76, "HSE06-D3(BJ)": 8.19}, "band_edges_from_the_vacuum_eV": {"r²SCAN+rVV10": {"highest_filled": -10.18, "lowest_empty": -3.42}, "HSE06-D3(BJ)": {"highest_filled": -11.36, "lowest_empty": -3.17}}, "dipole_e_Å": 0.0}, {"state": "the arriving gas", "is": "a molecule of CH₂O₂", "lengths_Å": {"H193–O194": 0.97}, "stiff_vibrations_per_cm": [1302, 1403, 1809, 3031, 3710], "bonded_neighbours_Å": {"H193": "O194 0.97", "O194": "H193 0.97, C195 1.34", "O196": "C195 1.20"}, "bader_charges_e": {"H193": 0.59, "O194": -1.15, "O196": -1.21}, "homo_lumo_gap_eV": {"r²SCAN+rVV10": 6.06, "HSE06-D3(BJ)": 7.47}}, {"state": "the path's start", "is": "a minimum", "energy_eV": -2.17, "lengths_Å": {"O196–Al16": 1.83, "H193–F178": 1.53, "H193–O194": 1.01}, "stiff_vibrations_per_cm": [1306, 1434, 1463, 1713, 3013, 3157], "bonded_neighbours_Å": {"Al16": "F103 1.79, F101 1.79, F100 1.80, F104 1.82, F102 1.83, O196 1.83", "F178": "Al18 1.71", "H193": "O194 1.01", "O194": "H193 1.01, C195 1.28", "O196": "C195 1.23, Al16 1.83"}, "bader_charges_e": {"Al16": 2.66, "F178": -0.85, "H193": 0.68, "O194": -1.2, "O196": -1.37, "sum over the atoms from the gas": 0.01}, "gap_eV": {"r²SCAN+rVV10": 6.54, "HSE06-D3(BJ)": 7.89}, "dipole_e_Å": 0.67}, {"state": "the saddle", "is": "a saddle", "energy_eV": -0.44, "lengths_Å": {"O196–Al16": 1.84, "H193–F178": 1.0, "H193–O194": 1.4}, "angles_deg": {"O194–H193–F178": 140}, "imaginary_wavenumber_per_cm": 195, "stiff_vibrations_per_cm": [1388, 1435, 1639, 2649, 3071], "bonded_neighbours_Å": {"Al16": "F101 1.78, F103 1.79, F100 1.80, F102 1.82, F104 1.84, O196 1.84", "F178": "H193 1.00, Al18 2.18", "H193": "F178 1.00", "O194": "C195 1.27, Al18 2.40", "O196": "C195 1.25, Al16 1.84"}, "bader_charges_e": {"Al16": 2.65, "F178": -0.79, "H193": 0.73, "O194": -1.31, "O196": -1.34}, "gap_eV": {"r²SCAN+rVV10": 6.44, "HSE06-D3(BJ)": 7.65}, "dipole_e_Å": 0.7, "other_bonds_since_the_reactants": "Al18–O194 formed, and Al18–F178 parted"}, {"state": "the path's end", "is": "a minimum", "energy_eV": -2.13, "lengths_Å": {"O196–Al16": 1.91, "H193–F178": 0.98, "H193–O194": 1.57}, "stiff_vibrations_per_cm": [1321, 1433, 1643, 2880, 3092], "bonded_neighbours_Å": {"Al16": "F100 1.78, F103 1.78, F101 1.79, F102 1.81, F104 1.83, O196 1.91", "F178": "H193 0.98, Al17 1.93", "H193": "F178 0.98", "O194": "C195 1.30, Al18 1.90", "O196": "C195 1.23, Al16 1.91"}, "bader_charges_e": {"Al16": 2.66, "F178": -0.79, "H193": 0.75, "O194": -1.35, "O196": -1.3}, "gap_eV": {"r²SCAN+rVV10": 5.64, "HSE06-D3(BJ)": 7.33}, "dipole_e_Å": 0.82, "other_bonds_since_the_reactants": "Al17–F178 and Al18–O194 formed, and Al18–F178 parted"}, {"state": "the surface after the step", "is": "a minimum", "lengths_Å": {"O196–Al16": 1.86}, "stiff_vibrations_per_cm": [1404, 1435, 1624, 3094], "bonded_neighbours_Å": {"Al16": "F101 1.79, F100 1.79, F103 1.79, F102 1.83, F104 1.84, O196 1.86", "O194": "C195 1.27, Al18 1.83", "O196": "C195 1.25, Al16 1.86"}, "bader_charges_e": {"Al16": 2.66, "O194": -1.36, "O196": -1.33}, "gap_eV": {"r²SCAN+rVV10": 6.54, "HSE06-D3(BJ)": 8.01}, "band_edges_from_the_vacuum_eV": {"r²SCAN+rVV10": {"highest_filled": -9.54, "lowest_empty": -3.01}, "HSE06-D3(BJ)": {"highest_filled": -10.63, "lowest_empty": -2.62}}, "dipole_e_Å": 0.59, "other_bonds_since_the_reactants": "Al18–O194 formed"}, {"state": "the leaving gas", "is": "a molecule of HF", "lengths_Å": {"H193–F178": 0.92}, "stiff_vibrations_per_cm": [4092], "bonded_neighbours_Å": {"F178": "H193 0.92", "H193": "F178 0.92"}, "bader_charges_e": {"F178": -0.72, "H193": 0.72}, "homo_lumo_gap_eV": {"r²SCAN+rVV10": 9.74, "HSE06-D3(BJ)": 10.74}}]}, "structures": {"about": "Positions in Å of the reacting groups and the atoms that hold them, with the vacuum along +z. The minima and saddles are r²SCAN+rVV10's. The slab is periodic in its plane, so two bonded atoms may be printed a cell apart.", "the path's start": "Al16 10.98 3.84 14.74; Al17 7.30 0.42 14.53; Al18 10.84 0.37 14.87; F100 12.72 4.10 14.36; F101 10.74 5.59 15.02; F102 10.59 4.11 12.98; F103 9.24 3.53 15.04; F104 11.21 2.07 14.38; F178 10.62 0.72 16.53; H193 11.40 1.54 17.55; O194 11.89 2.19 18.14; C195 11.88 3.36 17.60; O196 11.35 3.59 16.52; H197 12.37 4.14 18.18", "the saddle": "Al16 10.98 3.86 14.74; Al17 7.31 0.42 14.52; Al18 10.81 0.39 14.86; F100 12.72 4.10 14.34; F101 10.74 5.59 15.03; F102 10.58 4.12 12.98; F103 9.24 3.53 15.05; F104 11.17 2.06 14.38; F178 9.60 0.15 16.66; H193 10.27 0.69 17.15; O194 11.43 1.45 16.92; C195 11.55 2.66 17.26; O196 11.39 3.64 16.52; H197 11.83 2.87 18.30", "the path's end": "Al16 10.99 3.81 14.68; Al17 7.36 0.38 14.65; Al18 10.85 0.42 14.68; F100 12.72 4.10 14.40; F101 10.79 5.52 15.12; F102 10.60 4.17 12.95; F103 9.26 3.49 14.95; F104 11.26 2.07 14.15; F178 8.03 0.14 16.45; H193 8.94 0.49 16.61; O194 10.39 1.05 16.41; C195 10.75 2.14 17.01; O196 11.22 3.15 16.46; H197 10.62 2.15 18.09"}, "notes_on_the_results": {"doubts": ["Another proposed path, which might be lower, came to nothing in DFT. The path has a hump, at which no saddle was found.", "The potential also found a route to the products apart with no saddle, whose top it puts at -1.0 eV, so the gas may be able to leave without crossing this one."]}, "run_times": ["search for a molecule's low forms with the learned potential OrbMol-v2, 2 runs (2 to 5 atoms): 11 to 16 s each on 8 vCPUs (AMD EPYC).", "search for the step's paths with the learned potential PET-MAD and D3(BJ) (197 atoms): 5,358 s on 16 vCPUs (Intel Xeon).", "r²SCAN+rVV10 relaxation, with the learned potential PET-MAD choosing the steps, 7 runs (192 to 197 atoms): 63 to 385 s each on 16 vCPUs (AMD EPYC, Intel Xeon).", "r²SCAN+rVV10 single point, with a search for lower electronic states, 10 runs (192 to 197 atoms): 72 to 452 s each on 16 vCPUs (AMD EPYC, Intel Xeon, Intel Xeon 6975P-C).", "r²SCAN+rVV10 relaxation of a molecule in the DFT code, with the learned potential PET-MAD choosing the steps, 3 runs (2 to 5 atoms): 15 to 20 s each on 8 vCPUs (AMD EPYC).", "r²SCAN+rVV10 single point of a molecule in the DFT code, with a search for lower electronic states, 5 runs (2 to 5 atoms): 14 to 40 s each on 8 vCPUs (AMD EPYC, Intel Xeon).", "r²SCAN+rVV10 search for saddles and their ends in the DFT code, with the learned potential PET-MAD choosing the steps (197 atoms): 8,620 s on 16 vCPUs (AMD EPYC).", "rev-vdW-DF2 single point of a molecule in the DFT code, with a search for lower electronic states, 4 runs (2 to 5 atoms): 11 to 31 s each on 8 vCPUs (AMD EPYC, AMD EPYC 9755).", "RPBE single point of a molecule in the DFT code, with a search for lower electronic states, 4 runs (2 to 5 atoms): 9 to 21 s each on 8 vCPUs (AMD EPYC, Intel Xeon).", "HSE06-D3(BJ) single point of a molecule in the DFT code, with a search for lower electronic states, 4 runs (2 to 5 atoms): 19 to 81 s each on 8 vCPUs (AMD EPYC, Intel Xeon).", "ωB97M-V single point of a molecule in the DFT code, with a search for lower electronic states, 4 runs (2 to 5 atoms): 48 to 93 s each on 8 vCPUs (AMD EPYC, AMD EPYC 9755).", "rev-vdW-DF2 single point, with a search for lower electronic states, 3 runs (192 to 195 atoms): 55 to 277 s each on 16 vCPUs (AMD EPYC, Intel Xeon).", "RPBE single point, with a search for lower electronic states, 3 runs (192 to 195 atoms): 38 to 86 s each on 16 vCPUs (AMD EPYC, Intel Xeon).", "HSE06-D3(BJ) single point, with a search for lower electronic states, 2 runs (192 atoms): 15 to 16 s each on one H200.", "ωB97M-V single point, with a search for lower electronic states, 2 runs (192 atoms): 34 to 45 s each on one H200.", "rev-vdW-DF2 single points on 4 structures in the DFT code, with a search for lower electronic states (197 atoms): 994 s on 16 vCPUs (Intel Xeon).", "RPBE single points on 4 structures in the DFT code, with a search for lower electronic states (197 atoms): 597 s on 16 vCPUs (Intel Xeon).", "HSE06-D3(BJ) single points on 4 structures in the DFT code, with a search for lower electronic states (197 atoms): 79 s on one H100.", "ωB97M-V single points on 4 structures in the DFT code, with a search for lower electronic states (197 atoms): 234 s on one H100.", "r²SCAN+rVV10 force constants by finite differences in the DFT code, 5 runs (192 to 197 atoms): 490 to 2,236 s each on 16 vCPUs (AMD EPYC, Intel Xeon, Intel Xeon 6975P-C).", "r²SCAN+rVV10 force constants by finite differences in the DFT code, 2 runs (2 to 5 atoms): 61 to 152 s each on 8 vCPUs (AMD EPYC, Intel Xeon).", "search for bound states with the learned potential PET-MAD and D3(BJ) (197 atoms): 460 s on 16 vCPUs (AMD EPYC).", "search for low forms with the learned potential PET-MAD and D3(BJ) (195 atoms): 2,380 s on 16 vCPUs (Intel Xeon).", "HSE06-D3(BJ) single point, with a search for lower electronic states (195 atoms): 512 s on 16 vCPUs (AMD EPYC).", "a run of the DFT code that needed more memory (195 atoms): 3,351 s on 16 vCPUs (Intel Xeon).", "ωB97M-V single point, with a search for lower electronic states (195 atoms): 64 s on one H100.", "r²SCAN+rVV10 relaxation of a molecule in the DFT code, with the learned potential OrbMol-v2 choosing the steps, 2 runs (2 to 5 atoms): 12 to 16 s each on 16 vCPUs (AMD EPYC)."]}